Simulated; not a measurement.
{"material": "amorphous SiO₂/largely crystalline HfO₂ with an oxide layer of Dy, at 10.9×10¹⁴ cations/cm²", "family": "thinner and thicker dipole layers between amorphous silica and largely crystalline hafnia", "design": {"dopant": "Dy", "codopant": null, "share": 50, "cations": 12}, "added_cations_1e14_per_cm2": {"Dy": 10.88}, "method": "Learned potentials made this structure. NEP89 quenched the two films, and PET-MAD relaxed them, and then, with every mass set to 25 u, melted the middle of the stack at 5000 K, held it at 3200 K for 4.5 ps, cooled it to 1400 K in 9 ps and then to 100 K, and relaxed it. r²SCAN in our DFT code at 500 eV (PAW, Γ point, dipole correction) then relaxed it for up to 12 steps, towards 0.12 eV/Å. Atoms tagged 0 stayed where the potentials put them, and those tagged 2 moved as one body. The undoped stacks' and crystalline oxides' values were calculated beforehand in our DFT code, with the same PAW files. A threshold shift is the vacuum step of a blank, which is the same stack with a layer of HfO₂, less this stack's. The learned potential is poor for open 4f shells, so it melted Y in place of Dy, and only the DFT relaxation tells the two apart. There Dy is trivalent, with its 4f electrons held in the core, so their levels are left out of the gap. The blank's layer has as many cations as this one. What HSE06 adds to the blank is taken from a blank with eight. No cell was tested for whether bonds still join the silica to the hafnia.", "check_against_measurements": "At this dose the method failed its check. With La, Al and Y, mean shifts from the blank were 0.37 V off, where predicting no shift gives 0.29, though the three came out in the measured order. From the stack with no layer, which wasn't the check's zero, they were 0.20 V off. The measured values were interpolated or scaled from other doses, and the other elements and quantities are unchecked at this one. Measured with Dy alone, in other stacks: about −0.25 V from a 1 nm cap, of which an unknown share reached the interface (Van Elshocht et al., Journal of Vacuum Science and Technology B 27, 209, 2009).", "limits": "There is no silicon channel, gate metal or fixed charge, and the layer was put at the interface by hand. The potentials have no explicit long-range electrostatics. PET-MAD's energies favour large dipoles more than r²SCAN's do, so it probably exaggerates differences between layers. The slab's free faces can set its gap. The melt's height is fixed by an assumed volume for each oxide, which the added thickness mostly repeats.", "note": "This is one small glass. Its step scatters from glass to glass by 0.6 to 1.2 V, depending on the layer, so only the mean of many is a prediction. A state's shares are as our DFT code divides it among the atoms, and another division would give other shares.", "caution": "Some of these results are doubtful; see the notes after them.", "zero_of_the_shifts": "The blank only adds HfO₂ to HfO₂, which should shift nothing, yet its vacuum step lies 0.41 ± 0.05 V from that of the stack with no layer, for an unknown cause. So the zero of these shifts is unsure by about that much, and those from the blank were mostly more negative than the measured ones.", "threshold_shift_of_all_cells_V": {"mean": -0.648, "standard_error": 0.07, "cells": 127, "mean_from_the_stack_with_no_layer": -0.243}, "r2SCAN": {"vacuum_step_hafnia_less_silica_eV": -1.782, "slab_gap_eV": 4.04, "highest_filled_state_shares": {"Si": 0.03, "O": 0.94, "Hf": 0.0, "Dy": 0.02}, "lowest_empty_state_shares": {"Si": 0.01, "O": 0.55, "Hf": 0.07, "Dy": 0.36}, "threshold_shift_V": 0.417, "largest_force_left_eV_per_angstrom": 0.085, "dopants": {"Dy": {"effective_coordination_number": 5.06, "oxygen_bond_angstrom": 2.267, "share_of_its_oxygens_on_Si": 0.42, "share_of_its_oxygens_on_Hf": 0.39}}, "Si_O_Si_bridges": 42, "oxygens_on_one_Si": 12, "O_O_bonds": 0}, "structure_from_the_learned_potentials": {"cell_angstrom": [10.5, 10.5, 30.0], "elements": "Si O O O O Si Si O O O Si O Si O O Si Si O Si Si O O O O O O O Si O O Si O O O O O O O Si O Si Si O O Si O Si O O O O Si O O O O Si O O O Si O O Si O O Si O O Si Si Si O O O O Hf O O Hf Hf O O O O O Hf O O O O O Hf O O O Hf O O O O O O Hf O O Hf Hf Hf O O O O O Hf O O Hf Hf Hf O O Hf O O Hf O O O O Hf Hf O O Hf O Hf O Hf Hf O Hf Hf O O Dy O Dy O O O O O Dy Dy O O O O Dy Dy O Dy O Dy O Dy O Dy O O Dy O Dy", "tags": "111110100100100011010101010011010011110010011010100100100001111001011011112111211211121112121122212211112122121221111112222221212122112222122222111111111111111111111111111111", "positions_angstrom": [[0.042, 4.121, 13.877], [5.518, 7.554, 14.658], [0.246, 8.762, 11.472], [6.394, 0.68, 11.409], [9.457, 4.931, 14.762], [1.683, 9.349, 5.779], [9.512, 6.076, 9.399], [3.358, 4.165, 8.374], [4.925, 0.256, 5.536], [8.18, 9.188, 10.847], [9.61, 0.079, 5.963], [5.833, 0.377, 8.003], [3.722, 2.526, 11.233], [0.012, 7.313, 8.655], [5.95, 8.423, 5.207], [5.747, 9.278, 8.273], [8.526, 3.157, 9.626], [1.184, 3.229, 14.652], [7.364, 8.308, 6.051], [6.209, 4.336, 11.377], [2.105, 6.207, 7.622], [9.203, 6.692, 10.854], [8.967, 1.576, 5.785], [9.749, 3.138, 12.89], [4.511, 8.769, 7.328], [5.746, 9.037, 9.862], [7.072, 8.589, 7.634], [4.584, 9.181, 5.734], [8.93, 2.048, 10.737], [3.973, 7.932, 11.884], [1.116, 0.447, 8.084], [4.12, 1.76, 12.599], [8.209, 4.13, 6.475], [3.106, 8.949, 5.056], [6.261, 8.83, 12.521], [3.222, 5.601, 12.177], [7.212, 3.96, 10.158], [2.403, 10.084, 12.013], [8.014, 2.541, 6.707], [8.266, 6.064, 8.376], [6.61, 9.64, 11.13], [0.682, 6.831, 7.25], [0.907, 7.991, 6.172], [0.343, 0.907, 12.031], [5.547, 9.032, 13.962], [1.533, 2.036, 8.069], [9.432, 1.71, 12.24], [8.243, 2.182, 8.279], [1.583, 5.234, 10.151], [2.145, 10.183, 7.091], [6.48, 2.259, 6.299], [1.047, 10.167, 11.19], [10.131, 0.107, 7.52], [10.202, 5.732, 6.594], [6.729, 3.842, 12.824], [7.892, 6.78, 5.882], [8.597, 5.654, 6.826], [3.987, 2.076, 7.109], [8.492, 9.428, 5.643], [4.794, 3.682, 10.951], [1.915, 4.776, 11.699], [3.849, 6.35, 9.687], [9.663, 4.389, 9.5], [5.31, 1.259, 6.74], [0.48, 10.253, 5.085], [3.466, 1.886, 9.758], [3.064, 2.584, 8.307], [1.148, 10.432, 9.614], [5.823, 5.946, 11.492], [2.675, 5.5, 8.942], [4.281, 6.524, 11.262], [9.213, 8.173, 11.561], [1.057, 9.711, 14.412], [2.085, 2.883, 19.049], [2.027, 9.227, 23.131], [3.903, 9.091, 17.351], [7.294, 9.417, 19.439], [2.734, 1.126, 16.019], [9.026, 9.227, 23.129], [3.749, 9.323, 19.459], [2.007, 6.772, 20.805], [3.778, 8.901, 24.943], [7.23, 0.102, 21.125], [1.88, 8.158, 19.153], [1.962, 0.128, 19.21], [2.023, 1.254, 22.929], [0.339, 4.116, 19.53], [0.259, 7.906, 21.126], [3.814, 5.372, 21.229], [5.526, 3.976, 23.129], [9.098, 2.885, 19.396], [9.027, 3.979, 23.132], [5.579, 6.797, 20.775], [5.234, 0.273, 19.148], [3.776, 1.208, 24.883], [0.276, 6.46, 24.894], [3.778, 10.34, 23.413], [0.224, 5.379, 21.225], [7.277, 6.459, 24.889], [2.028, 3.979, 23.128], [0.313, 0.112, 21.31], [3.778, 2.676, 20.937], [3.744, 0.106, 21.231], [5.46, 1.503, 20.735], [0.279, 3.649, 24.942], [9.042, 8.27, 19.231], [5.526, 7.755, 24.519], [0.276, 10.342, 23.414], [7.299, 4.054, 19.595], [7.275, 3.649, 24.944], [7.221, 2.608, 21.014], [0.276, 8.903, 24.942], [9.024, 1.255, 22.932], [0.402, 2.637, 21.022], [3.791, 4.209, 19.509], [5.591, 5.434, 19.239], [2.03, 5.396, 19.355], [9.087, 1.558, 20.916], [8.997, 6.786, 20.8], [9.026, 7.755, 24.52], [9.028, 6.506, 22.935], [3.778, 6.459, 24.891], [5.526, 2.504, 24.519], [5.524, 1.254, 22.933], [0.276, 1.209, 24.886], [2.082, 1.495, 20.747], [7.275, 8.9, 24.944], [8.652, 7.467, 15.723], [5.524, 6.502, 22.936], [9.214, 0.294, 19.358], [9.027, 2.504, 24.518], [2.026, 7.756, 24.523], [7.287, 10.465, 17.594], [7.31, 5.357, 21.246], [0.277, 5.094, 23.42], [5.528, 9.226, 23.127], [3.778, 5.093, 23.418], [7.277, 1.208, 24.89], [0.269, 9.342, 19.716], [7.277, 5.091, 23.417], [2.025, 6.506, 22.938], [2.027, 2.504, 24.515], [7.278, 10.342, 23.416], [3.776, 3.65, 24.943], [2.586, 7.544, 15.496], [6.349, 1.668, 13.339], [6.621, 5.559, 15.978], [7.504, 6.393, 14.147], [7.296, 7.894, 21.023], [3.772, 7.871, 20.906], [6.597, 9.988, 14.813], [3.714, 4.52, 17.266], [5.621, 8.213, 19.187], [2.009, 3.146, 16.725], [5.746, 3.783, 16.723], [8.539, 0.89, 13.316], [8.979, 5.478, 19.194], [7.714, 3.608, 17.536], [0.792, 5.156, 12.805], [4.323, 7.028, 16.474], [5.32, 0.224, 16.584], [5.52, 2.949, 19.064], [1.818, 9.646, 16.447], [10.182, 10.496, 16.646], [8.864, 1.468, 17.542], [2.25, 3.183, 11.686], [8.882, 5.484, 16.853], [5.714, 2.056, 15.506], [2.284, 1.071, 13.722], [0.142, 4.036, 17.459], [8.875, 7.952, 13.122], [9.113, 9.434, 14.862], [4.091, 9.737, 14.207], [2.454, 8.215, 13.362]]}, "structure_after_r2SCAN": {"cell_angstrom": [10.5, 10.5, 30.0], "elements": "Si O O O O Si Si O O O Si O Si O O Si Si O Si Si O O O O O O O Si O O Si O O O O O O O Si O Si Si O O Si O Si O O O O Si O O O O Si O O O Si O O Si O O Si O O Si Si Si O O O O Hf O O Hf Hf O O O O O Hf O O O O O Hf O O O Hf O O O O O O Hf O O Hf Hf Hf O O O O O Hf O O Hf Hf Hf O O Hf O O Hf O O O O Hf Hf O O Hf O Hf O Hf Hf O Hf Hf O O Dy O Dy O O O O O Dy Dy O O O O Dy Dy O Dy O Dy O Dy O Dy O O Dy O Dy", "tags": "111110100100100011010101010011010011110010011010100100100001111001011011112111211211121112121122212211112122121221111112222221212122112222122222111111111111111111111111111111", "positions_angstrom": [[0.084, 4.179, 13.643], [5.524, 7.555, 14.491], [0.32, 8.708, 11.428], [6.45, 0.548, 11.376], [9.441, 4.949, 14.46], [1.683, 9.349, 5.779], [9.525, 6.06, 9.384], [3.358, 4.165, 8.374], [4.925, 0.256, 5.536], [8.264, 9.143, 10.742], [9.61, 0.079, 5.963], [5.833, 0.377, 8.003], [3.786, 2.53, 11.179], [0.012, 7.313, 8.655], [5.95, 8.423, 5.207], [5.747, 9.278, 8.273], [8.562, 3.158, 9.586], [1.14, 3.18, 14.399], [7.364, 8.308, 6.051], [6.268, 4.38, 11.297], [2.105, 6.207, 7.622], [9.233, 6.646, 10.864], [8.967, 1.576, 5.785], [9.918, 3.315, 12.468], [4.511, 8.769, 7.328], [5.752, 8.958, 9.835], [7.072, 8.589, 7.634], [4.584, 9.181, 5.734], [8.883, 1.988, 10.661], [3.977, 7.927, 11.866], [1.116, 0.447, 8.084], [4.177, 1.741, 12.516], [8.209, 4.13, 6.475], [3.106, 8.949, 5.056], [6.325, 8.611, 12.363], [3.378, 5.549, 12.114], [7.273, 4.008, 10.094], [2.424, 10.066, 11.924], [8.014, 2.541, 6.707], [8.266, 6.064, 8.376], [6.687, 9.527, 11.052], [0.682, 6.831, 7.25], [0.907, 7.991, 6.172], [0.353, 0.897, 11.948], [5.474, 8.992, 13.71], [1.533, 2.036, 8.069], [9.5, 1.798, 12.141], [8.243, 2.182, 8.279], [1.603, 5.275, 10.158], [2.145, 10.183, 7.091], [6.48, 2.259, 6.299], [1.056, 10.149, 11.139], [10.131, 0.107, 7.52], [10.202, 5.732, 6.594], [6.8, 3.95, 12.754], [7.892, 6.78, 5.882], [8.597, 5.654, 6.826], [3.987, 2.076, 7.109], [8.492, 9.428, 5.643], [4.885, 3.659, 10.887], [2.025, 4.8, 11.668], [3.873, 6.364, 9.642], [9.712, 4.375, 9.449], [5.31, 1.259, 6.74], [0.48, 10.253, 5.085], [3.495, 1.871, 9.73], [3.064, 2.584, 8.307], [1.156, 10.39, 9.577], [5.891, 5.99, 11.399], [2.675, 5.5, 8.942], [4.339, 6.556, 11.196], [9.277, 8.154, 11.518], [0.977, 9.704, 14.298], [2.165, 2.975, 18.664], [2.096, 9.314, 22.659], [4.061, 9.109, 16.99], [7.352, 9.501, 19.012], [2.728, 1.16, 15.767], [9.094, 9.314, 22.658], [3.838, 9.397, 19.046], [2.029, 6.902, 20.313], [3.846, 8.988, 24.472], [7.269, 0.177, 20.725], [1.985, 8.278, 18.623], [2.141, 0.238, 18.758], [2.091, 1.342, 22.458], [0.402, 4.181, 19.123], [0.318, 8.02, 20.525], [3.894, 5.457, 20.772], [5.595, 4.063, 22.658], [9.142, 2.993, 19.029], [9.096, 4.066, 22.661], [5.652, 6.87, 20.314], [5.466, 0.301, 18.692], [3.844, 1.296, 24.412], [0.344, 6.548, 24.423], [3.846, 10.427, 22.941], [0.29, 5.487, 20.779], [7.345, 6.546, 24.417], [2.096, 4.066, 22.656], [0.373, 0.202, 20.769], [3.851, 2.746, 20.525], [3.864, 0.19, 20.768], [5.545, 1.575, 20.3], [0.348, 3.736, 24.471], [9.057, 8.351, 18.747], [5.594, 7.842, 24.048], [0.344, 10.429, 22.942], [7.343, 4.122, 19.193], [7.344, 3.737, 24.473], [7.267, 2.702, 20.613], [0.344, 8.99, 24.471], [9.092, 1.343, 22.461], [0.482, 2.734, 20.594], [3.847, 4.281, 19.111], [5.651, 5.51, 18.767], [2.07, 5.494, 18.892], [9.154, 1.651, 20.5], [9.08, 6.909, 20.318], [9.094, 7.843, 24.049], [9.096, 6.594, 22.464], [3.846, 6.546, 24.42], [5.594, 2.591, 24.047], [5.592, 1.342, 22.462], [0.344, 1.296, 24.414], [2.156, 1.564, 20.303], [7.343, 8.988, 24.472], [8.569, 7.45, 15.561], [5.592, 6.59, 22.464], [9.116, 0.415, 18.965], [9.095, 2.591, 24.047], [2.094, 7.844, 24.052], [7.557, 10.491, 16.973], [7.36, 5.457, 20.785], [0.345, 5.181, 22.949], [5.596, 9.313, 22.656], [3.846, 5.18, 22.947], [7.346, 1.295, 24.419], [0.286, 9.504, 19.031], [7.345, 5.178, 22.946], [2.094, 6.594, 22.467], [2.095, 2.591, 24.044], [7.346, 10.429, 22.945], [3.845, 3.737, 24.472], [2.598, 7.491, 15.3], [6.427, 1.697, 13.18], [6.676, 5.541, 15.651], [7.414, 6.425, 13.807], [7.367, 8.0, 20.574], [3.824, 7.943, 20.454], [6.562, 10.018, 14.437], [3.771, 4.602, 16.89], [5.702, 8.251, 18.75], [2.103, 3.173, 16.389], [5.769, 3.786, 16.37], [8.646, 1.156, 13.352], [9.057, 5.535, 18.764], [7.754, 3.554, 17.144], [0.964, 5.297, 12.786], [4.377, 6.98, 16.265], [5.458, 0.205, 16.247], [5.564, 3.02, 18.663], [1.988, 9.578, 16.227], [10.462, 10.144, 16.924], [9.046, 1.645, 17.184], [2.324, 3.204, 11.639], [8.853, 5.475, 16.484], [5.624, 2.063, 15.206], [2.299, 1.064, 13.568], [0.123, 3.835, 17.079], [8.925, 8.019, 13.077], [9.075, 9.373, 14.944], [4.029, 9.684, 14.031], [2.312, 8.171, 13.221]]}, "notes_on_the_results": {"known_limit": "Where our DFT code holds a lanthanide's 4f shell in the core, it uses pslibrary's PAW files with an added f projector. That projector was set by agreement with VASP, so a repeat in VASP isn't wholly independent. "}, "run_times": ["melt and quench of 2 cells with the learned potential PET-MAD, 64 runs (174 atoms): 2,479 to 5,408 s each on 4 vCPUs (AMD EPYC, Intel Xeon).", "r²SCAN relaxation in our DFT code, 127 runs (174 atoms): 151 to 1,354 s each on 16 vCPUs (AMD EPYC, Intel Xeon).", "HSE06 single point in our DFT code, 4 runs (174 atoms): 646 to 1,273 s each on 16 vCPUs (AMD EPYC, Intel Xeon)."]}